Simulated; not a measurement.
{"formula": "K2EuCuCl6", "space_group": "P-1", "property": "electric field gradients and quadrupole couplings", "method": {"name": "r²SCAN+U+rVV10 (U = 3 eV on Cu)", "program": "dft", "known_error": "In our tests on 74 crystals, none a known magnet or with a U, 83 quadrupole couplings lay typically 10% from the measured ones, but small ones can be far off, and in four salts with nearly degenerate d orbitals Fe's Mössbauer splittings were mostly 1.6 to 3 times too large."}, "notes": ["The gradients are for atoms at rest. Vzz is the tensor's principal value of largest size. A coupling is the size of eQVzz/h, for the isotope's tabulated quadrupole moment Q (Stone, IAEA, INDC(NDS)-0833, 2021). A site's number counts its element's sites in the structure's order.", "Spin–orbit coupling is left out, which can move the gradients at and beside Eu. In our tests it moved some heavy elements' by next to nothing, and Bi's in Bi₂Se₃ by over half.", "The gradients are those of the magnetic state, whose order, uneven filling of the orbitals or slight distortion can give a site a gradient or an asymmetry that the structure's symmetry forbids. Where it makes a site's atoms differ, the largest is given. An NQR line leaves out the hyperfine field of that order, which would split it.", "The remaining notes are on the crystal's structure and ground state.", "r²SCAN can make the volume of a compound of divalent Eu 5% too small.", "r²SCAN+U+rVV10 can choose the wrong magnetic order, or give one to a crystal that really has none.", "With a U, an order of the d orbitals can distort a crystal far more than it really does."], "caution": "Some of these results are doubtful; see the notes after them.", "values": {"sites": {"K": {"Vzz_1e21_V_per_m2": -0.88, "asymmetry": 0.12, "isotope": "39K", "quadrupole_coupling_size_MHz": 1.28, "highest_NQR_line_MHz": 0.644}, "Eu": {"Vzz_1e21_V_per_m2": null}, "Cu": {"Vzz_1e21_V_per_m2": -6.83, "asymmetry": 0.16, "Vzz_axis": "at 89° to its shortest bond (to Cl)", "isotope": "63Cu", "quadrupole_coupling_size_MHz": 36.3, "highest_NQR_line_MHz": 18.2}, "Cl1": {"Vzz_1e21_V_per_m2": 8.88, "asymmetry": 0.21, "isotope": "35Cl", "quadrupole_coupling_size_MHz": 17.5, "highest_NQR_line_MHz": 8.83}, "Cl2": {"Vzz_1e21_V_per_m2": 2.67, "asymmetry": 0.22, "isotope": "35Cl", "quadrupole_coupling_size_MHz": 5.28, "highest_NQR_line_MHz": 2.66}, "Cl3": {"Vzz_1e21_V_per_m2": 8.31, "asymmetry": 0.22, "isotope": "35Cl", "quadrupole_coupling_size_MHz": 16.4, "highest_NQR_line_MHz": 8.28}}}, "structure": {"cell": {"a": 6.893, "b": 7.029, "c": 7.294, "alpha": 118.4, "beta": 117.58, "gamma": 90.43}, "sites": [["K", "2i", 0.2487, 0.7388, 0.4948], ["Eu", "1a", 0, 0, 0], ["Cu", "1e", 0.5, 0.5, 0], ["Cl", "2i", 0.1937, 0.3301, 0.989], ["Cl", "2i", 0.2388, 0.2781, 0.5001], ["Cl", "2i", 0.3512, 0.8145, 0.0351]], "relaxed_in": "r²SCAN+U+rVV10 (U = 3 eV on Cu)", "starting_structure": "a calculated one from the Materials Project"}, "ground_state": {"method": "r²SCAN+U+rVV10", "program": "dft", "energy_above_hull_meV_per_atom": 38, "magnetic_order": "ferrimagnetic", "kind_of_order_is_decided_in_this_method": false}, "notes_on_the_results": {"notes": ["In 10²¹ V/m², Vzz comes out as −5.05 (asymmetry 0.24) at Eu. That isn't given as a value, since the f shell isn't half full, and this calculation can't be relied on for which of its orbitals are filled.", "By Löwdin's projections, Cu's d orbitals hold 9.66 electrons, and dxy + dx²−y² − (dxz + dyz)/2 − dz² is −0.29, with z along the axis of Vzz. These counts move charge from anions to cations, so they compare only between sites with like neighbours, and to about 0.03 electron. A positive imbalance makes Vzz more positive, but uneven p orbitals, which aren't counted, often outweigh it.", "At K, Cl1, Cl2 and Cl3, a coarser mesh of k-points may change the gradient by up to a quarter, or by 0.04 × 10²¹ V/m² where it is small.", "The remaining notes are on the crystal's structure and ground state.", "The crystal's relaxation began in space group Fm-3m with 10 atoms in the primitive cell, and didn't keep that symmetry.", "The magnetic order is undecided, since the lowest states are too close to rank with confidence.", "Against the structure on which the magnetic orders were first compared, the lowest one's relaxation strains the crystal by up to 5.9% and shifts atoms by up to 0.35 Å.", "The electrons with a U may settle in several states, and this is the lowest that a search found in this cell.", "r²SCAN puts europium's filled 4f states too high, which often closes a gap, and then makes its magnetic order unreliable. In that functional the crystal's electrons nearly fill whole bands, so the real one may well be a semiconductor.", "The search for the ground state has two passes, and its times and messages cover both. That descent is used where it ends clearly lower. The competing phases had no such descent, so a magnetic one may have a lower state too, which would raise the crystal against it.", "The filling of the orbitals can lower the symmetry, and so split sites and k-points that would be equivalent. The space group, polarity and names of k-points here are those of the structure with any slight distortion averaged out."]}, "run_times": {"this_property": ["r²SCAN+U+rVV10 single point with electric field gradients, 2 runs (20 atoms, spin-polarised): 4.5 min (168 k-points) and 10 min (360 k-points) on 16 vCPUs (Intel Xeon).", "r²SCAN+U+rVV10 single point (20 atoms, 192 k-points, spin-polarised): 6.5 min on 16 vCPUs (Intel Xeon).", "Together these used 5.7 vCPU-hours."]}}